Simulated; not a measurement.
{"formula": "GaP", "space_group": "P6_3mc", "property": "phonon-limited carrier mobility", "of": {"carriers": "holes"}, "method": {"name": "Iterated Boltzmann equation with all phonons and electron–phonon matrix elements in PBEsol at the structure given, dipoles and quadrupoles included, on bands that our own script fitted to HSE06's, with spin–orbit coupling in the bands but not in the permittivities", "program": "ABINIT 10.8.3, and our DFT code for HSE06's bands", "known_error": "It leaves out defects, dopants and two-phonon scattering, and in our tests on ten mobilities it gave 0.7 to 3.2 times the measured value, and typically 1.7 times."}, "notes": ["The conductivity mass is the harmonic mean over three axes.", "Values without an axis are means over directions.", "The acoustic phonons' share is that of the resistivity's mean over directions, on the coarser mesh of wavevectors.", "The remaining notes are on the crystal's structure and ground state.", "The gap in r²SCAN is typically 20 to 30% too narrow, by our tests."], "structure": {"cell": {"a": 3.843, "c": 6.334}, "sites": [["Ga", "2b", "1/3", "2/3", 0], ["P", "2b", "1/3", "2/3", 0.3739]], "relaxed_in": "r²SCAN", "starting_structure": "a calculated one from the Open Quantum Materials Database"}, "values": {"drift_mobility_300K_cm2_per_V_s": 260, "drift_mobility_by_axis_300K_cm2_per_V_s": {"a": 300, "c": 180}, "weighted_mobility_300K_cm2_per_V_s": 110, "diffusion_coefficient_300K_cm2_per_s": 6.7, "momentum_relaxation_time_300K_fs": 98, "acoustic_branches_share_of_resistance_to_nearest_5_percent": 15, "conductivity_mass_300K_in_electron_masses": 0.67, "conductivity_mass_by_axis_300K_in_electron_masses": {"a": 0.59, "c": 0.91}, "density_of_states_mass_of_all_valleys_300K_in_electron_masses": 0.57, "effective_density_of_states_300K_1e19_per_cm3": 1.1, "modelled_seebeck_coefficient_at_1e18_per_cm3_300K_microvolt_per_K": 390, "modelled_highest_power_factor_300K_microwatt_per_cm_K2": 15, "electronic_permittivity": 9.4, "static_permittivity": 11.4, "highest_phonon_energy_meV": 48}, "ground_state": {"method": "r²SCAN", "program": "our DFT code", "energy_above_hull_meV_per_atom": 10, "magnetic_order": "none"}, "notes_on_the_results": {"notes": ["The holes lie in one valley at Γ.", "The permittivities are PBEsol's, with its gap widened by 0.90 eV, as much as HSE06 widens it between PBEsol's edges. 1/ε∞ − 1/ε₀, together with the polar phonons' energy, sets how strongly those of long wavelength scatter. At shorter wavelengths the scattering keeps more of PBEsol's own screening.", "The Seebeck coefficient and the power factor are from a model with these carriers alone, in which the conductivity is a power of the energy, fitted to the Boltzmann equation's solution. The power factor is the highest within the doping that the model covers, at about 2 × 10¹⁹ per cm³. The model leaves out scattering by dopants, screening by their carriers, and phonon drag. In our tests on 19 samples of seven crystals, within the doping that it covers, it gave 0.3 to 1.4 times the measured Seebeck coefficients, and typically 0.8 times. It gave 1.2 to 6 times four measured power factors. With a third as many wavevectors the power factor is 13% higher.", "With PBEsol's own bands (conductivity mass 0.68 mₑ) and electronic permittivity (11.1), the mobility would be about the same. With a third as many wavevectors for the carriers, the mobility changes by under 2%. That is for the mean. The coarser mesh gives 290 in the basal plane and 190 along c.", "The remaining notes are on the crystal's structure and ground state.", "The crystal lies 10 meV per atom above another structure of this formula, a measured one (COD 9008846) in space group F-43m."]}, "run_times": {"this_property": ["ABINIT, PBEsol search for band valleys with its ground state (4 atoms, bands with spin–orbit coupling): 5.7 min on 32 vCPUs (AMD EPYC).", "ABINIT, PBEsol DFPT electron–phonon coupling with its ground state and iterative Boltzmann mobilities (4 atoms, 48-point q-mesh, k-meshes up to 72×72×36 near the band edge, bands with spin–orbit coupling): 36 min on 60 vCPUs (AMD EPYC)."]}}